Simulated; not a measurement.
{"formula": "NdRuAsO", "space_group": "P4/nmm", "property": "electric field gradients and quadrupole couplings", "method": {"name": "r²SCAN", "program": "our DFT code", "known_error": "In our tests on 74 crystals, 83 quadrupole couplings of various elements lay typically 10% from the measured ones, and within 25% four times in five, though small ones can be far off."}, "notes": ["The gradients are for atoms at rest. Vzz is the tensor's principal value of largest size. A coupling is the size of eQVzz/h, for the isotope's tabulated quadrupole moment Q (Stone, IAEA, INDC(NDS)-0833, 2021).", "In our tests on five metals of lanthanides with 4f in the core, each relaxed in both codes, our DFT code's and VASP's gradients at atoms other than the lanthanide and Pt differed by up to a quarter, and small ones and their asymmetries by more.", "Any hyperfine field from the 4f moments of Nd is left out.", "The remaining notes are on the crystal's structure and ground state.", "Nd is calculated as trivalent, with its 4f electrons held in the core, so their moment and levels are left out. Its PAW file is pslibrary's, regenerated with an added f projector that was set by agreement with VASP."], "caution": "Some of these results are doubtful; see the notes after them.", "values": {"sites": {"Nd": {"Vzz_1e21_V_per_m2": null}, "Ru": {"Vzz_1e21_V_per_m2": 4.27, "asymmetry": 0.0, "isotope": "101Ru", "quadrupole_coupling_size_MHz": 47.5, "highest_NQR_line_MHz": 14.2}, "As": {"Vzz_1e21_V_per_m2": -5.87, "asymmetry": 0.0, "Vzz_axis": "along c", "isotope": "75As", "quadrupole_coupling_size_MHz": 44.2, "highest_NQR_line_MHz": 22.1}, "O": {"Vzz_1e21_V_per_m2": 0.46, "asymmetry": 0.0, "isotope": "17O", "quadrupole_coupling_size_MHz": 0.287, "highest_NQR_line_MHz": 0.086}}}, "structure": {"origin_choice": 2, "cell": {"a": 4.089, "c": 8.388}, "sites": [["Nd", "2c", 0.25, 0.25, 0.3624], ["Ru", "2a", 0.75, 0.25, 0], ["As", "2c", 0.25, 0.25, 0.8455], ["O", "2b", 0.75, 0.25, 0.5]], "relaxed_in": "r²SCAN", "starting_structure": "a calculated one from the Materials Project"}, "ground_state": {"method": "r²SCAN", "program": "our DFT code", "energy_above_hull_meV_per_atom": 0, "magnetic_order_without_4f_moments": "none"}, "notes_on_the_results": {"notes": ["In 10²¹ V/m², Vzz comes out as +5.78 (asymmetry 0.00) at Nd. That isn't given as a value, since the 4f electrons are frozen as a round shell, which leaves out their own gradient.", "By Löwdin's projections, As's p orbital along the axis of Vzz holds 1.24 electrons, and the two across it 1.17 each on average. These counts move charge from anions to cations, so they compare only between sites with like neighbours, and to about 0.03 electron. In our tests an imbalance of under 0.2 electron followed the gradient poorly.", "At Ru and O, a coarser mesh of k-points may change the gradient by up to a quarter, or by 0.04 × 10²¹ V/m² where it is small."]}, "run_times": {"this_property": ["Our DFT code, r²SCAN single point with electric field gradients (8 atoms, 2,744 k-points): 14 s on 16 vCPUs (AMD EPYC).", "Our DFT code, r²SCAN single point with electric field gradients (8 atoms, 1,280 k-points): 26 s on 4 vCPUs (AMD EPYC).", "Our DFT code, r²SCAN single point (8 atoms, 576 k-points): 21 s on 4 vCPUs (AMD EPYC).", "Together these used 6.9 vCPU-minutes."]}}